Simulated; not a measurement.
{"formula": "RbBr2F11", "space_group": "I4/mcm", "property": "refractive index and optical absorption", "method": {"name": "r²SCAN by independent particles, moved to HSE06's gap, without excitons, local fields, phonons or spin–orbit coupling", "program": "dft", "known_error": "In our tests on 54 crystals with direct gaps over 1.2 eV, it missed the refractive index measured below the gap by 3% on average, while Abbe numbers were about a quarter too high, and absorption near the edge was often only half the measured."}, "notes": ["The onsets rest on HSE06's gap, which is too narrow in such halides, and leave out excitons, which lower a real edge and so take back part of that error. In our tests on five, that gap lay from 1.5 eV under the measured edge of absorption to 0.3 above it.", "Coordinates of k are in the reciprocal axes of the conventional cell.", "The remaining notes are on the crystal's structure and ground state.", "The gap of a halide in r²SCAN is typically 25 to 35% too narrow, by our tests."], "caution": "Some of these results are doubtful; see the notes after them.", "structure": {"cell": {"a": 9.663, "c": 11.548}, "sites": [["Rb", "4a", 0, 0, 0.25], ["Br", "8h", 0.1598, 0.6598, 0], ["F", "4d", 0, 0.5, 0], ["F", "8h", 0.2876, 0.7876, 0], ["F", "32m", 0.0735, 0.2363, 0.3875]], "relaxed_in": "r²SCAN", "starting_structure": "a calculated one from the Alexandria database"}, "values": {"refractive_index_at_long_wavelengths": 1.61, "electronic_permittivity": 2.58, "refractive_index_at_589_nm": 1.65, "refractive_index_at_589_nm_by_polarisation": {"across c": 1.67, "along c": 1.61}, "birefringence_at_long_wavelengths": 0.033, "birefringence_at_589_nm": 0.052, "abbe_number": 19, "onset_of_direct_absorption_at_1_per_μm_eV": 4.46, "onset_above_band_gap_eV": 0.0, "onset_of_direct_absorption_at_10_per_μm_eV": 4.49, "direct_absorption_at_589_nm_per_μm": 0, "efficiency_of_an_ideal_solar_cell_0.5_μm_thick_by_direct_absorption_percent": 0.0}, "ground_state": {"method": "r²SCAN", "program": "dft", "energy_above_hull_meV_per_atom": 14, "magnetic_order": "none"}, "notes_on_the_results": {"notes": ["Every transition is moved up by 0.92 eV, which makes the least direct gap 4.46 eV, as in HSE06. That is also its band gap.", "The transition across r²SCAN's least direct gap, at the zone-boundary point k = (0, 0, 1), is allowed: its Kane energy 2|p|²/m is 1.48 eV, as a mean over polarisations (2.2 across c and 0.00 along c). That is summed over the 2 transitions within about 0.03 eV of the lowest.", "Some polarisation reaches 1 per μm at 4.46 eV, but from 4.93 to 5.47 eV none does, and only at 5.55 eV do they all. By axis, it is first reached at 4.46 eV across c and 5.55 eV along c. In between, the strongest absorption falls back to 0.00 per μm, at 4.93 eV.", "Up to 11 eV, the mean ε₂, smoothed by 0.1 eV, has 6 peaks, of which the lowest in energy and the most prominent are 6.0 at 4.6 eV, 4.4 at 5.7 eV, 6.1 at 7.0 eV and 9.1 at 9.4 eV.", "A weaker band lies below the main absorption, and the onset at 1 per μm may be either's.", "The remaining notes are on the crystal's structure and ground state.", "The crystal's relaxation began in space group Ibam with 28 atoms in the primitive cell, and ended within 0.03 Å of the higher symmetry of space group I4/mcm."]}, "run_times": {"this_property": ["HSE06 single point with band energies (28 atoms, 16 k-points, bands at 3 k-points): 40 s on 16 vCPUs (Intel Xeon).", "r²SCAN single point with independent-particle optics (28 atoms, 32 k-points, 205 bands, k·p interpolation between the k-points): 2.1 min on 4 vCPUs (Intel Xeon).", "r²SCAN single point with independent-particle optics (28 atoms, 32 k-points, 1 k-point for the optics, 56 empty bands): 60 s on 4 vCPUs (Intel Xeon).", "Together these used 23 vCPU-minutes."]}}